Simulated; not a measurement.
{"formula": "Ca6HfO8", "space_group": "Fm-3m", "property": "point defect", "of": {"defect": "O vacancy", "site": ["O", "24e", 0.2202, 0, 0]}, "method": {"name": "r²SCAN supercell at one k-point, searched from several starting structures in PBEsol, corrected for its size, and set against HSE06's band edges", "program": "VASP 6.6.1, with our DFT code for the band edges and the permittivity, and pydefect 0.10.1 for the correction", "known_error": "Seven anion vacancies' levels were 0.6 eV from measured ones on average; formation energies were 0.5 eV off for Schottky and Frenkel pairs, nearly all in halides, and a like calculation of neutral oxygen vacancies was 0.8 eV off."}, "notes": ["The remaining notes are on the crystal's structure and ground state.", "The gap in r²SCAN is typically 20 to 30% too narrow, by our tests."], "caution": "Some of these results are doubtful; see the notes after them.", "values": {"host_band_gap_eV": 5.85, "stable_charges": [2, 1, 0], "further_charges_may_be_stable": true, "transition_levels": [{"charges": "+2/+1", "above_valence_band_eV": 2.75, "below_conduction_band_eV": 3.1}, {"charges": "+1/0", "above_valence_band_eV": 4.22, "below_conduction_band_eV": 1.62}], "formation_energy_with_fermi_level_at_valence_band_top_eV": {"+2": -5.68, "+1": -2.93, "0": 1.29}, "formation_energy_with_fermi_level_in_mid_gap_eV": -0.01, "growth_for_these_energies": {"favours_the_defect": "most", "chemical_potentials_from_elements_at_0_K_eV": {"O": -5.92}, "in_equilibrium_with": ["the phases into which the crystal would decompose, in its place", "elemental Hf", "solid CaO from the Materials Project", "solid CaHfO₃ from the Materials Project"]}, "opposite_growth": {"chemical_potentials_from_elements_at_0_K_eV": {"O": -1.1}, "in_equilibrium_with": ["the phases into which the crystal would decompose, in its place", "O₂ gas at 1000 K and 1 bar"], "adds_to_formation_energy_eV": 4.82}, "unpaired_electrons": {"+2": 0, "+1": 1, "0": 0}, "capture_of_a_carrier": {"charge_before": 2, "captures": "electron", "zero_phonon_line_eV": 3.1, "relaxation_energy_eV": 0.97, "mean_phonon_energy_meV": 52, "huang_rhys_factor": 18.7, "classical_barrier_to_nonradiative_capture_eV": 1.16, "emission_peak_if_radiative_eV": 2.13, "emission_width_at_300_K_eV": 0.61}}, "structure": {"cell": {"a": 9.529}, "sites": [["Ca", "24d", 0, 0.25, 0.25], ["Hf", "4a", 0, 0, 0], ["O", "8c", 0.25, 0.25, 0.25], ["O", "24e", 0.2202, 0, 0]], "relaxed_in": "r²SCAN", "starting_structure": "a calculated one from the Materials Project"}, "ground_state": {"method": "r²SCAN", "program": "our DFT code", "energy_above_hull_meV_per_atom": 12, "magnetic_order": "none"}, "notes_on_the_results": {"notes": ["Charges from +2 to 0 were calculated, in a supercell of 60 atoms whose images lie 9.5 Å apart. There, at one mean-value k-point, away from Γ, VASP relaxed six defect structures with PBEsol, and then, with r²SCAN, the best at each charge that the defect held. A relaxation stops, often at its first step in the second functional, once it is predicted to gain under 4 meV more in the first or 8 meV in the second, and that gain is counted. One that runs out of steps may have up to 50 meV left. The size correction (after Kumagai and Oba) uses a static permittivity of 12.4. Of two sites it is on the one that is lowest at a charge of +2, by 1.13 eV in PBEsol. Its other charges were started only there, and on another site its levels may differ.", "Aligned by the mean electrostatic potential, HSE06's valence-band top lies 0.72 eV below r²SCAN's, and its conduction-band bottom 0.39 eV above r²SCAN's, whose gap is 4.73 eV with the supercell's settings. These values leave out spin–orbit coupling, which narrows the ground state's gap by 0.04 eV. Unless it is said below, a deep level stays put while those edges move, so its depth changes by that edge's shift.", "At a charge of +2, its nearest Hf (at first 2.10 Å away) moves about 0.25 Å outwards, and its 4 nearest Ca (at first 2.40 Å away) move about 0.2 Å outwards. At a charge of +1, with one unpaired electron, its nearest Hf (at first 2.10 Å away) moves about 0.15 Å outwards, and its 4 nearest Ca (at first 2.40 Å away) move about 0.1 Å outwards. At a charge of 0, its nearest Hf (at first 2.10 Å away) moves about 0.05 Å outwards, and its 4 nearest Ca (at first 2.40 Å away) move about 0.05 Å outwards.", "These energies put the crystal 12 meV per atom above its competing phases of other formulas, which is within the functional's error, so it is taken as level with them, which narrows the chemical potentials' range or fixes them.", "At a charge of +2 the defect can capture an electron from the conduction-band bottom, which frees 3.10 eV. The atoms then move, by 2.1 amu^½ Å in mass-weighted distance, and give 0.97 eV to phonons, so the emission peaks at 2.13 eV. Of that relaxation, 0.44 eV is the correction for the cell's size, mostly for the ions' polarisation beyond it. The motion and its forces are only those within the cell. By the forces that set off that motion, the phonons' mean energy is 52 meV, and so the Huang–Rhys factor is 19. That makes the band 0.53 eV wide at half its height in the cold, and 0.61 eV at 300 K. The two states' parabolas cross 1.2 eV up, which is the classical barrier to capture without light. Any error in HSE06's gap passes into these energies. Stiff modes rule the phonons' mean energy, so the Huang–Rhys factor is a lower bound. In our tests in GaN, this method's emission peaks were 0.15 to 0.9 eV too low.", "No run was made at a negative charge, since the search stops where PBEsol shows no level of the defect's own for more electrons, so such a state isn't ruled out.", "O₂ is taken as no richer than at 1000 K and 1 bar, and all else is at 0 K. With the Fermi level less than 2.93 eV above the valence-band top its energy is below zero, so it would form until it had pushed the Fermi level back.", "HSE06 often makes so wide a gap too narrow, by a few tenths of an eV or, in the widest, by over 2 eV, so levels may lie further from one edge or both than is given, and one just inside the true gap may be missed. The edges' error also passes into the formation energies of charged states, and of those with a shallow or localised carrier."]}, "run_times": {"this_property": ["Our DFT code, r²SCAN single point (15 atoms, 4×4×4 k-mesh): 7 s on 4 vCPUs (AMD EPYC).", "Our DFT code, HSE06 single point (15 atoms, 3×3×3 k-mesh): 24 s on 16 vCPUs (AMD EPYC).", "Our DFT code, r²SCAN single point with band energies (15 atoms, 5×5×5 k-mesh, bands at 4 k-points): 7 s on 4 vCPUs (AMD EPYC).", "Our DFT code, r²SCAN DFPT Γ-point phonons, permittivity and Born charges with their ground state (15 atoms, 4×4×4 k-mesh, further k-points of its own for the field's response): 23 s on 16 vCPUs (AMD EPYC).", "pydefect, finite-size charge corrections, 8 runs: 2 to 3 s each on 4 vCPUs, summing to 17 s.", "Its runs, timed or not, include those on the perfect crystal, and any on an element, but not those behind its hull of competing phases."]}}